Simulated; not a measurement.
{"formula": "Co3CrS4", "space_group": "Cm", "property": "Bader charges", "method": {"name": "r²SCAN, with Bader's analysis of the density", "program": "our DFT code", "known_error": "In our tests on over 100 crystals, our DFT code's and VASP's mean charges of an element differed by 0.01 e in the median, and by about 0.3 e at most, in perchlorates, where our DFT code's match a calculation with all the electrons."}, "notes": ["A Bader charge is not an oxidation state: in a salt it's usually smaller, and in an alloy it also counts how the atoms share the space.", "Our own script averages the atoms' charges, and gives any maximum of the density on a bond between two like atoms of a non-metal or metalloid to those atoms.", "The remaining notes are on the crystal's structure and ground state.", "r²SCAN's large moments can open a gap in a chalcogenide or pnictide of Fe, Co or Ni that is really a metal, as FeSe is, though a real gap may also be over twice as wide.", "r²SCAN can choose the wrong magnetic order, or give one to a crystal that really has none."], "structure": {"cell": {"a": 7.319, "b": 7.462, "c": 5.323, "beta": 90.78}, "sites": [["Co", "2a", 0, 0, 0], ["Co", "4b", 0.2469, 0.2471, 0.5063], ["Cr", "2a", 0.9945, 0, 0.499], ["S", "2a", 0.2426, 0, 0.7489], ["S", "2a", 0.7521, 0, 0.7435], ["S", "4b", 0.4944, 0.2557, 0.2617]], "relaxed_in": "r²SCAN", "starting_structure": "a calculated one from the Alexandria database"}, "values": {"mean_charges_e": {"Co": 0.73, "Cr": 1.09, "S": -0.82}, "mean_basin_volumes_Å3": {"Co": 12.4, "Cr": 9.9, "S": 24.5}}, "ground_state": {"method": "r²SCAN", "program": "our DFT code", "energy_above_hull_meV_per_atom": null, "magnetic_order": "antiferromagnetic"}, "notes_on_the_results": {"notes": ["The remaining notes are on the crystal's structure and ground state.", "The crystal's structure is within 0.1 Å of space group R3m.", "The crystal's relaxation began in space group P-43m with 8 atoms in the primitive cell, and didn't keep that symmetry.", "The d electrons can settle in several states here, and a plain start needn't reach the lowest. So after a first relaxation and search of the magnetic orders, our DFT code searched for it, on coarse settings and with no symmetry imposed. The r²SCAN structure and order were then found again, starting from that search's orbitals. A lower state may still exist, as in a larger cell. The crystal isn't compared with competing phases, since their orbitals weren't searched in that way."]}, "run_times": {"this_property": ["Our DFT code, r²SCAN single point with Bader charges (16 atoms, 300 k-points, spin-polarised): 11 min on 4 vCPUs (Intel Xeon)."]}}